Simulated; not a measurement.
{"formula": "C8H24Cl2CuN4O8", "space_group": "P-1", "property": "refractive index and optical absorption", "method": {"name": "r²SCAN+rVV10 by independent particles, moved to HSE06's gap, without excitons, local fields, phonons or spin–orbit coupling", "program": "dft", "known_error": "We have no test on magnets, and in our tests on 54 other crystals with direct gaps over 1.2 eV, it missed the refractive index measured below the gap by 3% on average."}, "notes": ["In a magnet one shift for all transitions is crude, and those within an ion's own shell, which colour many such crystals, are missing.", "The onsets share the error of HSE06's gap. In our tests on nine magnetic oxides of copper, HSE06's gap was always wider than the measured one, by 1.4 eV on average.", "Coordinates of k are in the reciprocal axes of the conventional cell.", "The remaining notes are on the crystal's structure and ground state.", "Without a U, the gap in r²SCAN+rVV10 of a compound with moments on an open d shell can be several times too narrow.", "r²SCAN+rVV10 can choose the wrong magnetic order, or give one to a crystal that really has none."], "caution": "The crystal's structure or ground state is in some doubt; see the notes after the results.", "values": {"refractive_index_at_long_wavelengths": 1.57, "electronic_permittivity": 2.48, "refractive_index_at_589_nm": 1.59, "refractive_index_at_589_nm_by_polarisation": {"at 17° from b": 1.57, "at 32° from a": 1.58, "at 44° from c": 1.62}, "birefringence_at_long_wavelengths": 0.042, "birefringence_at_589_nm": 0.049, "abbe_number": 69, "onset_of_direct_absorption_at_1_per_μm_eV": 5.73, "onset_above_band_gap_eV": 2.09, "onset_of_direct_absorption_at_10_per_μm_eV": 5.79, "direct_absorption_at_589_nm_per_μm": 0, "efficiency_of_an_ideal_solar_cell_0.5_μm_thick_by_direct_absorption_percent": 0.0}, "structure": {"cell": {"a": 7.574, "b": 7.824, "c": 8.061, "alpha": 117.41, "beta": 95.97, "gamma": 104.49}, "sites": [["N", "2i", 0.1455, 0.2204, 0.2882], ["N", "2i", 0.2089, 0.0811, 0.8953], ["H", "2i", 0.0505, 0.3211, 0.5448], ["H", "2i", 0.0778, 0.672, 0.6487], ["H", "2i", 0.0893, 0.0606, 0.6404], ["H", "2i", 0.1648, 0.4768, 0.2561], ["H", "2i", 0.2004, -0.0084, 0.3349], ["H", "2i", 0.2555, 0.2337, 0.9424], ["H", "2i", 0.271, 0.9546, 0.6209], ["H", "2i", 0.3082, 0.532, 0.4774], ["H", "2i", 0.3205, 0.048, 0.9396], ["H", "2i", 0.3358, 0.2483, 0.5188], ["H", "2i", 0.3744, 0.4132, 0.2585], ["H", "2i", 0.3871, 0.1348, 0.2888], ["Cu", "1a", 0, 0, 0], ["C", "2i", 0.0083, 0.761, 0.6122], ["C", "2i", 0.1499, 0.9694, 0.6822], ["C", "2i", 0.2542, 0.4232, 0.3215], ["C", "2i", 0.2746, 0.1441, 0.3631], ["O", "2i", 0.1139, 0.7109, 0.997], ["O", "2i", 0.2467, 0.4481, 0.8641], ["O", "2i", 0.3856, 0.764, 0.8816], ["O", "2i", 0.4071, 0.7456, 0.1684], ["Cl", "2i", 0.2886, 0.6668, 0.9795]], "relaxed_in": "r²SCAN+rVV10", "starting_structure": "a measured one from the Crystallography Open Database"}, "ground_state": {"method": "r²SCAN+rVV10", "program": "dft", "energy_above_hull_meV_per_atom": 528, "magnetic_order": "ferromagnetic", "kind_of_order_is_decided_in_this_method": false}, "notes_on_the_results": {"notes": ["Every transition is moved up by 2.40 eV, which makes the least direct gap 4.96 eV, as in HSE06. The band gap in HSE06 is 3.64 eV, and without a phonon or the flip of a spin nothing is absorbed between the two.", "The transition across r²SCAN+rVV10's least direct gap, at the zone-boundary point k = (0.5, 0, −0.5), is forbidden or nearly so: its Kane energy 2|p|²/m is under 0.01 eV. No transition at that point up to 3.0 eV higher has a mean Kane energy of 1 eV.", "Direct absorption that is under 1 per μm, but can still matter in a thick piece, begins at the least direct gap of 4.96 eV.", "Some polarisation reaches 1 per μm at 5.72 eV, and each has done so by 7.99 eV. But they don't all reach it at once until 8.20 eV.", "Up to 12 eV, the mean ε₂, smoothed by 0.1 eV, has peaks of 1.4 at 5.9 eV, 0.78 at 6.9 eV and 2.1 at 11.2 eV.", "The remaining notes are on the crystal's structure and ground state.", "Its volume ends 9% smaller than in the measured structure from which it began. The calculation leaves out thermal and zero-point expansion.", "The magnetic order is undecided, since the lowest states are too close to rank with confidence. The spins lie 7.6 Å or more apart and hardly couple, so they would be paramagnetic at all but the lowest temperatures."]}, "run_times": {"this_property": ["HSE06 single point with band energies (47 atoms, 3×3×3 k-mesh, bands at 7 k-points, spin-polarised): 72 s on 16 vCPUs (AMD EPYC).", "r²SCAN+rVV10 single point with independent-particle optics (47 atoms, 100 k-points, 183 bands, k·p interpolation between the k-points, spin-polarised): 2.0 min on 16 vCPUs (AMD EPYC).", "r²SCAN+rVV10 single point with independent-particle optics (47 atoms, 100 k-points, 1 k-point for the optics, 64 empty bands, spin-polarised): 86 s on 16 vCPUs (AMD EPYC).", "Together these used 75 vCPU-minutes."]}}